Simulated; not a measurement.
{"series": "desorption of a radical, as the face changes (reaction: C₂H₅* → C₂H₅(g); crystal: GaAs; cover of the other sites: none; other atom's group: nothing)", "what_changes": "the face", "about": "These values are gathered from the members' own records, and the series may have further members that aren't given here. A pair of members is compared in the methods that have both. The methods disagree on it if two put it in opposite orders, each by more than any stated margin, and it's otherwise too close to tell if one is within that margin. Signs are counted likewise. A percentage is null where the mean size is within the margin. Agreement between methods doesn't show that they're right.", "quantities": [{"quantity": "the desorption energy, in eV", "methods_and_checks": ["Plane-wave PAW DFT on slabs in the DFT code, with no zero-point terms. A learned potential proposed the structures, r²SCAN+rVV10 converged them, and any other method is a single point on those. Too few measurements were found to check this sort of step. Against the measured barrier to methyl's desorption from GaAs(001), whose face and coverage needn't be ours, r²SCAN+rVV10 was 0.37 eV too low (19% of its size). On the same structures the error was 0.26 eV (13%) in HSE06-D3(BJ), 0.36 eV (18%) in rev-vdW-DF2, 0.74 eV (38%) in RPBE. RPBE has no dispersion term, so can put a state that dispersion binds, as it does a large adsorbed molecule, far too high. The methods' agreement is therefore also counted without it."], "members": [{"member": "(001)-c(4×4)α, at a surface Ga atom", "note": "The program warned of one of its states in HSE06-D3(BJ).", "r²SCAN+rVV10": 1.73, "HSE06-D3(BJ)": 1.68, "rev-vdW-DF2": 1.83, "RPBE": 1.33}, {"member": "(001)-c(4×4)β, at a surface As atom", "r²SCAN+rVV10": 1.17, "HSE06-D3(BJ)": 1.29, "rev-vdW-DF2": 1.32, "RPBE": 0.67}, {"member": "(001)-β2(2×4), at a surface As atom", "r²SCAN+rVV10": 1.34, "HSE06-D3(BJ)": 1.47, "rev-vdW-DF2": 1.39, "RPBE": 0.91}, {"member": "(110), at a surface Ga atom", "r²SCAN+rVV10": 1.17, "HSE06-D3(BJ)": 1.26, "rev-vdW-DF2": 1.23, "RPBE": 0.71}, {"member": "(111)A-2×2, at a surface Ga atom", "r²SCAN+rVV10": 1.35, "HSE06-D3(BJ)": 1.26, "rev-vdW-DF2": 1.51, "RPBE": 1.06}, {"member": "(111)B-2×2, at a surface As adatom", "r²SCAN+rVV10": 0.7, "HSE06-D3(BJ)": 0.79, "rev-vdW-DF2": 0.81, "RPBE": 0.44}], "agreement": {"margin": 0.03, "all methods but RPBE": {"on_each_member's_sign": {"agree": 6, "disagree": 0}, "on_each_pair's_order": {"agree": 11, "disagree": 1, "too_close_to_tell": 3}}, "all methods": {"on_each_member's_sign": {"agree": 6, "disagree": 0}, "on_each_pair's_order": {"agree": 11, "disagree": 2, "too_close_to_tell": 2}}, "HSE06-D3(BJ) against r²SCAN+rVV10": {"on_each_member's_sign": {"agree": 6, "disagree": 0}, "on_each_pair's_order": {"agree": 11, "disagree": 0, "too_close_to_tell": 4}, "mean_difference": 0.0483, "mean_absolute_difference_as_percent_of_the_mean_size": 7.6, "mean_absolute_difference_in_changes_between_members_as_percent_of_their_mean_size": 27.5}, "rev-vdW-DF2 against r²SCAN+rVV10": {"on_each_member's_sign": {"agree": 6, "disagree": 0}, "on_each_pair's_order": {"agree": 13, "disagree": 0, "too_close_to_tell": 2}, "mean_difference": 0.105, "mean_absolute_difference_as_percent_of_the_mean_size": 8.4, "mean_absolute_difference_in_changes_between_members_as_percent_of_their_mean_size": 14.2}, "RPBE against r²SCAN+rVV10": {"on_each_member's_sign": {"agree": 6, "disagree": 0}, "on_each_pair's_order": {"agree": 13, "disagree": 0, "too_close_to_tell": 2}, "mean_difference": -0.39, "mean_absolute_difference_as_percent_of_the_mean_size": 31.4, "mean_absolute_difference_in_changes_between_members_as_percent_of_their_mean_size": 29.7}}}]}